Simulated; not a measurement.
{"formula": "Na2S", "space_group": "P6_3/mmc", "property": "refractive index and optical absorption", "method": {"name": "r²SCAN by independent particles, moved to HSE06's gap, without excitons, local fields, phonons or spin–orbit coupling", "program": "dft", "known_error": "In our tests on 54 crystals with direct gaps over 1.2 eV, it missed the refractive index measured below the gap by 3% on average, while Abbe numbers were about a quarter too high, and absorption near the edge was often only half the measured."}, "notes": ["The onsets share the error of HSE06's gap. In our tests on 150 semiconductors to which it gave 1 to 4 eV, HSE06 missed the measured gap by 0.3 eV on average, and was up to about 1 eV too narrow in ionic ones.", "The remaining notes are on the crystal's structure and ground state.", "A real form can lie above another if it is made at high pressure or temperature. DFT can also misrank two forms, as r²SCAN puts rutile above anatase, and hcp Co above bcc.", "The gap in r²SCAN is typically 20 to 30% too narrow, by our tests."], "values": {"refractive_index_at_long_wavelengths": 1.95, "electronic_permittivity": 3.8, "refractive_index_at_589_nm": 2.04, "refractive_index_at_589_nm_by_polarisation": {"across c": 2.03, "along c": 2.04}, "birefringence_at_long_wavelengths": 0.003, "birefringence_at_589_nm": 0.013, "abbe_number": null, "onset_of_direct_absorption_at_1_per_μm_eV": 2.87, "onset_above_band_gap_eV": 0.12, "onset_of_direct_absorption_at_10_per_μm_eV": 4.21, "direct_absorption_at_589_nm_per_μm": 0, "efficiency_of_an_ideal_solar_cell_0.5_μm_thick_by_direct_absorption_percent": 5.8}, "structure": {"cell": {"a": 4.629, "c": 6.498}, "sites": [["Na", "2a", 0, 0, 0], ["Na", "2c", "1/3", "2/3", 0.25], ["S", "2d", "1/3", "2/3", 0.75]], "relaxed_in": "r²SCAN", "starting_structure": "a calculated one from the Materials Project"}, "ground_state": {"method": "r²SCAN", "program": "dft", "energy_above_hull_meV_per_atom": 97, "magnetic_order": "none"}, "notes_on_the_results": {"notes": ["Every transition is moved up by 0.27 eV, which makes the least direct gap 2.75 eV, as in HSE06. That is also its band gap.", "The transition across r²SCAN's least direct gap, at Γ, is allowed: its Kane energy 2|p|²/m is 2.25 eV, as a mean over polarisations (0.00 across c and 6.8 along c).", "Some polarisation reaches 1 per μm at 2.77 eV, and at 3.52 eV all of them do, a spread of 0.75 eV. By axis, it is first reached at 3.52 eV across c and 2.77 eV along c.", "Up to 10 eV, the mean ε₂, smoothed by 0.1 eV, has peaks of 6.4 at 6.0 eV and 9.2 at 8.0 eV.", "The mean index rises by 0.0770 from 656 to 486 nm, for an Abbe number of 13.4, which doesn't count, since the crystal absorbs at or near those wavelengths.", "Sunlight (AM1.5G) offers 3.5 mA/cm² above the band gap of 2.75 eV, of which a film 500 nm thick on a mirror, with no reflection at its front, absorbs 2.6. With only the radiative loss of a perfect absorber with that gap, a film's efficiency would be 5.8%.", "The remaining notes are on the crystal's structure and ground state.", "The crystal lies 97 meV per atom above another structure of this formula, a measured one (COD 4344366) in space group Fm-3m."]}, "run_times": {"this_property": ["HSE06 single point with band energies (6 atoms, 100 k-points, bands at 1 k-point): 8 s on 16 vCPUs (AMD EPYC).", "r²SCAN single point with independent-particle optics (6 atoms, 180 k-points, 48 bands, k·p interpolation between the k-points): 16 s on 4 vCPUs (AMD EPYC).", "r²SCAN single point with independent-particle optics (6 atoms, 180 k-points, 1 k-point for the optics, 11 empty bands): 4 s on 4 vCPUs (AMD EPYC).", "Together these used 3.5 vCPU-minutes."]}}